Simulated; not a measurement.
{"formula": "Rb2LiScBr6", "space_group": "Fm-3m", "property": "effective masses", "method": {"name": "r²SCAN+rVV10 without spin–orbit coupling or phonons, as the bare bands' conductivity masses, averaged over each edge's carriers at 300 K", "program": "The DFT code and BoltzTraP2 26.3.1", "known_error": "In our tests against HSE06 with spin–orbit coupling, r²SCAN's mean masses were 8% off for the electrons of 12 semiconductors and 13% off for the holes of nine, which were mostly too light."}, "notes": ["The distance to the next band is the least at one k-point, among the states within 0.1 eV of the edge.", "Spin–orbit coupling splits a degenerate valence top, and in our tests on nine cubic crystals made the holes' density-of-states mass 1.8 times lighter.", "The remaining notes are on the crystal's structure and ground state.", "The gap of a halide in r²SCAN+rVV10 is typically 25 to 35% too narrow, by our tests."], "structure": {"cell": {"a": 10.617}, "sites": [["Rb", "8c", 0.25, 0.25, 0.25], ["Li", "4a", 0, 0, 0], ["Sc", "4b", 0.5, 0.5, 0.5], ["Br", "24e", 0.2522, 0, 0]], "relaxed_in": "r²SCAN+rVV10", "starting_structure": "a calculated one from the Alexandria database"}, "values": {"electron_mass_mₑ": 3.0, "electron_density_of_states_mass_mₑ": 10, "effective_density_of_conduction_states_at_300_K_per_cm3": 8.1e+20, "conduction_bottom_at": "Γ", "distance_to_the_next_conduction_band_eV": 0.0, "hole_mass_mₑ": 1.5, "hole_density_of_states_mass_mₑ": 5.8, "effective_density_of_valence_states_at_300_K_per_cm3": 3.5e+20, "valence_top_at": "Γ", "distance_to_the_next_valence_band_eV": 0.0}, "ground_state": {"method": "r²SCAN+rVV10", "program": "dft", "energy_above_hull_meV_per_atom": 0, "magnetic_order": "none"}, "notes_on_the_results": {"notes": ["Three bands meet at the conduction bottom, to within 5 meV.", "Three bands meet at the valence top, to within 5 meV."]}, "run_times": {"this_property": ["r²SCAN+rVV10 single point with band energies, 2 runs (10 atoms, 3×3×3 k-mesh): 4 s (bands at 1 k-point) and 6 s (bands at 16 k-points) on 4 vCPUs.", "r²SCAN+rVV10 single point with band energies, 4 runs (10 atoms, 3×3×3 k-mesh): from 7 s (bands at 76 k-points) to 12 s (bands at 320 k-points) on 16 vCPUs (Intel Xeon), summing to 38 s.", "BoltzTraP2, band interpolation and Boltzmann transport (10 atoms, 9 bands, 233 irreducible k-points): 8 s on 4 vCPUs (AMD EPYC).", "Together these used 11 vCPU-minutes."]}}